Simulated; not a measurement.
{"formula": "HgCd2O3", "space_group": "R-3m", "property": "infrared spectrum", "method": {"name": "r²SCAN, from the harmonic vibrations at Γ and the Born charges", "program": "dft", "known_error": "In our tests of r²SCAN on 200 measured infrared and Raman lines of 41 crystals, half of the frequencies were within 1.6% and nine in ten within 7%, soft ones worst, but no intensity was compared with a measurement."}, "notes": ["By symmetry, the optical modes are 2A1g + 2Eg, seen in Raman spectra alone; and 3A2u + 3Eu, seen in infrared spectra alone.", "The lines are at their harmonic, transverse frequencies. Stability away from Γ wasn't calculated. Intensities are areas, averaged over directions and for a mole of the formula as it's written. A relative one has the largest as 100, and is null where symmetry forbids the line. Brackets give the direction of the field that is absorbed. Only the main shares of the kinetic energy are given. A line with no motion named may still stretch bonds.", "The values leave out spin–orbit coupling.", "The remaining notes are on the crystal's structure and ground state.", "The gap of an oxide of Zn, Cd, In or tetravalent Sn in r²SCAN is often half the real one."], "caution": "Some of these results are doubtful; see the notes after them.", "values": {"infrared_active_lines": 6, "strongest_line_cm-1": 296, "its_intensity_km_per_mol": 862, "total_intensity_km_per_mol": 3074, "highest_polar_longitudinal_frequency_cm-1": 714, "lines": [{"frequency_cm-1": 67, "symmetry": "Eg", "relative_intensity": null, "raman_active": true, "kinetic_energy": "Cd 84%, O 16%"}, {"frequency_cm-1": 71, "symmetry": "Eu (⊥ c)", "relative_intensity": 0, "raman_active": false, "kinetic_energy": "Hg 56%, Cd 39%"}, {"frequency_cm-1": 157, "symmetry": "A2u (∥ c)", "relative_intensity": 10, "raman_active": false, "kinetic_energy": "Cd 49%, Hg 46%"}, {"frequency_cm-1": 181, "symmetry": "A1g", "relative_intensity": null, "raman_active": true, "kinetic_energy": "Cd 99%"}, {"frequency_cm-1": 220, "symmetry": "Eu (⊥ c)", "relative_intensity": 73, "raman_active": false, "kinetic_energy": "O 95%", "motion": "stretches Cd–O"}, {"frequency_cm-1": 247, "symmetry": "Eg", "relative_intensity": null, "raman_active": true, "kinetic_energy": "O 84%, Cd 16%", "motion": "turns HgO₂ groups"}, {"frequency_cm-1": 296, "symmetry": "Eu (⊥ c)", "relative_intensity": 100, "raman_active": false, "kinetic_energy": "O 90%", "motion": "bends HgO₂ groups"}, {"frequency_cm-1": 360, "symmetry": "A2u (∥ c)", "relative_intensity": 94, "raman_active": false, "kinetic_energy": "O 94%", "motion": "stretches Cd–O"}, {"frequency_cm-1": 640, "symmetry": "A1g", "relative_intensity": null, "raman_active": true, "kinetic_energy": "O 99%", "motion": "stretches Hg–O symmetrically"}, {"frequency_cm-1": 659, "symmetry": "A2u (∥ c)", "relative_intensity": 80, "raman_active": false, "kinetic_energy": "O 90%", "motion": "stretches Hg–O antisymmetrically"}]}, "structure": {"cell": {"a": 3.42, "c": 26.828}, "sites": [["Hg", "3a", 0, 0, 0], ["Cd", "6c", 0, 0, 0.216], ["O", "3b", 0, 0, 0.5], ["O", "6c", 0, 0, 0.0736]], "relaxed_in": "r²SCAN", "starting_structure": "a calculated one from the Alexandria database"}, "ground_state": {"method": "r²SCAN", "program": "dft", "energy_above_hull_meV_per_atom": 7, "magnetic_order": "none"}, "notes_on_the_results": {"notes": ["The second strongest line, at 360 cm⁻¹, is 94% as strong as the strongest, so a small error could make them change places.", "The Born charges, as means over directions and each element's atoms, are 1.27 for Hg, 2.54 for Cd and −2.12 for O."]}, "run_times": {"this_property": ["r²SCAN DFPT Γ-point phonons, permittivity and Born charges with their ground state (6 atoms, 512 k-points, 2,048-point k-mesh for the field's response in a reduced basis): 15 min on 16 vCPUs (Intel Xeon)."]}}